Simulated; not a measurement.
{"formula": "ZnSnAs2", "space_group": "I-42d", "property": "relaxed structure and ground state", "method": {"name": "PBE", "program": "VASP 6.6.1", "in_general": "The crystal is relaxed with density functional theory in VASP, a plane-wave PAW code, using PBE, a GGA functional, with spin. DFT starts from a learned potential's guess (PET-MAD or PET-OMat) where that lies near the starting structure, and from the starting structure too where the guess goes far. A few collinear magnetic orders are tried wherever a moment survives, and the relaxation keeps the starting symmetry unless such an order lowers it. All this is at 0 K, for perfectly ordered crystals, without zero-point energy, spin–orbit coupling, a Hubbard U or long-range dispersion forces. VASP gives the energies, forces and stresses, and our own optimiser moves the atoms and the cell, with the stress corrected for the finite cutoff."}, "structure": {"cell": {"a": 5.941, "c": 11.932}, "sites": [["Zn", "4a", 0, 0, 0], ["Sn", "4b", 0, 0, 0.5], ["As", "8d", 0.2263, 0.25, 0.125]], "relaxed_in": "PBE", "starting_structure": "a measured one from the Crystallography Open Database", "before_relaxation": {"space_group": "I-42d", "cell": {"a": 5.851, "c": 11.702}, "sites": [["Zn", "4a", 0, 0, 0], ["Sn", "4b", 0, 0, 0.5], ["As", "8d", 0.237, 0.25, 0.125]]}}, "values": {"volume_Å3_per_atom": 26.32, "density_g_per_cm3": 5.27, "formation_energy_eV_per_atom": -0.193, "band_gap_eV": 0.0, "magnetic_order": "none"}, "measured": ["Measured at an unlisted temperature: a = 5.851 Å and c = 11.702 Å (Pfister, Acta Crystallographica 16, 153, 1963; COD 2310651). The relaxed volume is 5.1% larger. In the measured cell, the relaxed fractional coordinates put every atom within 0.07 Å of its measured place."], "notes_on_the_results": {"notes": ["Relaxed ZnSnAs₂: space group I-42d, 8 atoms in the primitive cell, 26.32 Å³ per atom, 5.27 g/cm³", "Neighbours: Zn has 4 As at 2.50 Å [ZnAs₄ tetrahedron]. Sn has 4 As at 2.66 Å [SnAs₄ tetrahedron]. As has 2 Zn at 2.50 Å and 2 Sn at 2.66 Å.", "Formation energy: −0.193 eV per atom, from hcp Zn (space group P6_3/mmc), grey Sn (space group Fd-3m) and grey As (space group R-3m).", "Magnetism: no moments survive from a start with parallel spins.", "Band gap (PBE): none, or under 0.05 eV, as the valence and conduction bands touch or nearly do. They are at most 0.01 eV apart, and the search goes no further. The density of states at the Fermi level, averaged over about 0.1 eV, is under 0.02 per eV per atom."]}, "run_times": {"this_calculation": ["VASP, PBE single point, 2 runs (8 atoms): 40 s (245 k-points) and 42 s (32 k-points, spin-polarised, light settings) on 16 vCPUs.", "The learned potential PET-OMat, finite-difference Hessian to precondition DFT's relaxation (8 atoms): 10 s on 4 vCPUs (AMD EPYC).", "VASP, PBE relaxation (8 atoms, 5×5×5 k-mesh, 3 steps): 1.8 min on 16 vCPUs (AMD EPYC).", "VASP, PBE single point with band energies (8 atoms, 200 k-points, bands at 257 k-points): 4.3 min on 16 vCPUs (AMD EPYC).", "Together these used 2.0 vCPU-hours."]}}